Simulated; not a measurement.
{"property": "core-level binding energies and their shifts (XPS)", "surface": "α-cristobalite SiO₂(101) with 4.9 single silanols per nm²", "species": "What this step leaves on the surface.", "step": "Co-reactant's ligand exchange, on α-cristobalite SiO₂(101) with 4.9 single silanols per nm²: first BCl₃ binds at O–H and loses Cl as HCl; and in this step NH₃ replaces the grafted group's Cl with NH₂, releasing HCl", "equation": "O–BCl₂* + NH₃ → O–BCl(NH₂)* + HCl", "notation": "A star marks what is bound to the surface. The atoms before a grafted atom count the surface's hydrogens that its ligands have taken, and it may be bonded to more.", "molecules": ["BCl₃, boron trichloride", "NH₃, ammonia", "HCl, hydrogen chloride"], "structure_from": "r²SCAN+rVV10 in our DFT code relaxed it, after a search with a learned potential. In that functional the step's energy is -0.46 eV, where a negative one is downhill. That doesn't show that the step occurs, and the product may have lower forms.", "series": ["Core levels after a step on several surfaces: first BCl₃ binds at X–H and loses Cl as HCl; and in this step NH₃ replaces the grafted group's Cl with NH₂, releasing HCl, changing the surface", "Core levels after a step on α-cristobalite SiO₂(101) with 4.9 single silanols per nm²: first MCl₃ binds at O–H and loses Cl as HCl; and in this step NH₃ replaces the grafted group's Cl with NH₂, releasing HCl, changing the central atom M", "Core levels after a step on α-cristobalite SiO₂(101) with 4.9 single silanols per nm²: first BL₃ binds at O–H and loses L as HL; and in this step NH₃ replaces the grafted group's L with NH₂, releasing HL, changing the ligand L", "Core levels after a step on α-cristobalite SiO₂(101) with 4.9 single silanols per nm²: first BCl₃ binds at O–H and loses Cl as HCl; and in this step HY replaces the grafted group's Cl with Y, releasing HCl, changing the molecule HY"], "slab": "The slab was cut from the bulk crystal, with two sheets of tetrahedra. Its lowest layers are held at the bulk's places, and their cut bonds are capped with H. Its top was annealed with the learned potential PET-MAD-S 1.6, and r²SCAN+rVV10 then chose among several forms. Here its cell has 64 O, 32 Si, 17 H, B, Cl and N in all, on 1.63 nm², which makes 0.61 of the added species per nm².", "definition": "A binding energy is the energy that takes one electron out of that atom's core shell, with the other electrons relaxed and the nuclei held, as in the main line of an X-ray photoelectron spectrum (XPS). It counts from the clean face's vacuum level, with the substrate's own lines held where they are on the clean face, as spectra are aligned in practice. A measured spectrum counts from the sample's Fermi level, and so lies several eV lower, so it's the distances between the lines here, the substrate's included, that compare with one. A shift is this line less the other, so that a positive one is a higher binding energy. Its initial-state part is the change in the depth of the shell's Kohn–Sham level without a hole, and its final-state part is the rest, which is negative where the hole is better screened. Satellites, multiplets and vibrations are left out.", "method": "Plane-wave PAW DFT in VASP 6.6.1, in r²SCAN, HSE06 and PBEsol, all on that one structure, with a cutoff of 450 eV, real-space projectors, Gaussian smearing of 0.05 eV, the Γ point, and the Coulomb kernel cut off across the vacuum. The PAW files are O, Si_GW, H, B, Cl_GW and N_GW. Each energy is the difference of two self-consistent total energies, with and without the hole (ΔSCF). The hole is spherical and has no spin, and the rest of the core is frozen. The runs have no spin. The electron leaves the slab. Our own classical correction turns the thin slab, with a hole in every cell, into a thick solid with one hole. It treats the hole as a charge in a layered dielectric (after Komsa and Pasquarello, Phys. Rev. Lett. 110, 095505, 2013), whose permittivity is the slab's own answer to a field in r²SCAN. With a hole the bands' fillings are held, with few or no empty bands, so VASP's warnings of too few bands and of their order are expected. The energy is minimised until a step gains under 3 meV, or for at most 16 steps (twice, if those still gain over 30), in PBEsol from the ground state's orbitals, and then in each other functional from the last one's. That aims at the state which grows out of the ground state, though where the hole pulls an empty level down, electrons can drift into it. Charges are Bader's, from critic2, and count the hole's own. They're only a rough guide to a shift, since a hole makes its atom's basin swell, and the border between two atoms of one element moves easily. So a species' gain of Bader electrons overstates what the hole draws from the slab, most of all where its atom is bonded to the surface. A bond here is a distance within about 0.4 Å of the sum of two covalent radii.", "scale": "The calculation gives only differences, so each functional is made to match one measured line of each element, which no shift depends on: B 1s at 199.98 eV in BCl3 gas (as given by Beach, 1985); Cl 2p3/2 at 207.39 eV in HCl gas (as given by Beach, 1985); N 1s at 405.52 eV in NH3 gas (as given by Jana and Herbert, 2023); O 1s at 539.9 eV in H2O gas (as given by Ozaki et al., 2016); Si 2p3/2 at 107.1 eV in SiH4 gas (our estimate from the 107.3 eV that Ozaki et al., 2016 give for Si 2p, which we take for the doublet's centre).", "known_errors": "Our lab check was on OH, water and small molecules on oxides, half of them on TiO₂. r²SCAN missed 14 measured shifts between two lines of one element in one sample by 0.30 eV on average, or 11% of their mean size (HSE06 by 0.31 eV and PBEsol by 0.29 eV), and by 1.1 at most, and had the right sign in 14 of the 14 of 0.2 eV or more. It missed 4 distances between lines of unlike elements by 0.34 eV on average, or 0.16% (HSE06 by 0.26 eV and PBEsol by 0.53 eV), and by 0.5 at most. That met our own marks. It had no case like this one, with such a species on this sort of substrate, so these values' errors may be larger. On the molecules by which we chose the PAW files, r²SCAN's shifts differed on average from those of all-electron PySCF, whose whole core relaxes, by 0.10 eV for B (3%; 5 molecules; 0.12 eV in the final-state part alone), 0.09 eV for Cl (3%; 7 molecules; 0.03 eV in the final-state part alone), 0.04 eV for N (1%; 8 molecules; 0.02 eV in the final-state part alone), 0.03 eV for O (2%; 8 molecules; 0.05 eV in the final-state part alone) and 0.18 eV for Si (7%; 6 molecules; 0.11 eV in the final-state part alone). In tests on a few insulators and semiconductors, a line moved by 0.03 eV on average and 0.16 at most with the holes twice as far apart, at the same coverage (21 holes, in PBEsol); by 0.03 eV on average and 0.10 at most with a thicker slab (9 holes, in PBEsol); by 0.01 eV on average and 0.08 at most with a finer k-mesh (15 holes, in PBEsol); by 0.03 eV on average and 0.13 at most with a cutoff of 600 eV and exact projectors (9 holes, in r²SCAN). Between our thin slabs of one compound, the distance of the substrate's own lines from each other varies by up to about 0.4 eV (0.7 in SrTiO₃). No shift of a surface species from a free molecule was checked against measurements, and such a one also has the error of the face's vacuum level. The lines are for this coverage, and include the field of the species in the other cells. In three PBEsol tests outside metals, a quarter of the coverage moved a line by 0.14 to 0.37 eV, or 14 to 27% of the species' change to the vacuum level. A line also depends on its structure: bonds 0.02 Å shorter moved one molecule's Hf 4f by 0.22 eV.", "doubts_on_the_structure": ["Each line's atom is described by its bonds in the structure that was used."], "substrate": {"about": "Its own lines are of a hole on one atom near the clean slab's middle, which is only 4 Å under its outermost atoms, moved by their initial-state shifts to the mean of that element's atoms there.", "binding_energy_eV": {"Si 2p3/2": {"r²SCAN": 108.64, "HSE06": 108.69, "PBEsol": 108.4}, "O 1s": {"r²SCAN": 537.97, "HSE06": 537.95, "PBEsol": 537.94}}, "electronic_permittivity_in_the_slab's_middle_in_r²SCAN": 2.2, "change_of_the_vacuum_level_from_the_clean_face's_in_r²SCAN_eV": -0.27}, "lines": [{"line": "B 1s", "atom": "B1", "which_is": "B in BClH2N, bonded to N and Cl, and to O of the surface", "atoms_like_it_with_itself": 1, "bond_lengths_ang": {"N": [1.4], "Cl": [1.79], "surface O": [1.34]}, "height_over_the_clean_face's_outermost_heavy_atom_ang": 0.8, "binding_energy_eV": {"r²SCAN": 198.48, "HSE06": 198.42, "PBEsol": 198.44}, "shifts": [{"from": "free BCl3's B bonded to 3 Cl", "eV": {"r²SCAN": -1.5, "HSE06": -1.56, "PBEsol": -1.54}, "initial-state_part_in_r²SCAN_eV": -1.28, "final-state_part_in_r²SCAN_eV": -0.22}], "in_r²SCAN": {"bader_charge_without_and_with_the_hole_e": [2.25, 1.53], "species'_gain_of_bader_electrons_with_the_hole": 0.44, "correction_for_the_hole's_images_already_included_eV": 2.15}}, {"line": "Cl 2p3/2", "atom": "Cl2", "which_is": "Cl in BClH2N, bonded to B", "atoms_like_it_with_itself": 1, "bond_lengths_ang": {"B": [1.79]}, "height_over_the_clean_face's_outermost_heavy_atom_ang": 1.5, "binding_energy_eV": {"r²SCAN": 205.82, "HSE06": 205.84, "PBEsol": 205.79}, "shifts": [{"from": "free BCl3's Cl bonded to B", "eV": {"r²SCAN": -1.05, "HSE06": -1.06, "PBEsol": -1.08}, "initial-state_part_in_r²SCAN_eV": -0.4, "final-state_part_in_r²SCAN_eV": -0.65}], "in_r²SCAN": {"bader_charge_without_and_with_the_hole_e": [-0.73, 0.06], "species'_gain_of_bader_electrons_with_the_hole": 0.13, "correction_for_the_hole's_images_already_included_eV": 2.19}}, {"line": "N 1s", "atom": "N3", "which_is": "N in BClH2N, bonded to 2 H and B", "atoms_like_it_with_itself": 1, "bond_lengths_ang": {"H": [1.01, 1.01], "B": [1.4]}, "hydrogen_bonds": ["accepted from O, 2.05 Å from the H", "donated to O, 2.17 Å from the H"], "height_over_the_clean_face's_outermost_heavy_atom_ang": 1.5, "binding_energy_eV": {"r²SCAN": 405.09, "HSE06": 405.13, "PBEsol": 405.1}, "shifts": [{"from": "free NH3's N bonded to 3 H", "eV": {"r²SCAN": -0.43, "HSE06": -0.39, "PBEsol": -0.42}, "initial-state_part_in_r²SCAN_eV": 1.29, "final-state_part_in_r²SCAN_eV": -1.72}], "in_r²SCAN": {"bader_charge_without_and_with_the_hole_e": [-1.65, -1.45], "species'_gain_of_bader_electrons_with_the_hole": 0.15, "correction_for_the_hole's_images_already_included_eV": 2.2}}, {"line": "O 1s", "atom": "O4", "which_is": "surface O bonded to Si, and to B of the species", "atoms_like_it_with_itself": 1, "bond_lengths_ang": {"Si": [1.61], "species B": [1.34]}, "height_over_the_clean_face's_outermost_heavy_atom_ang": -0.3, "binding_energy_eV": {"r²SCAN": 538.38, "HSE06": 538.35, "PBEsol": 538.36}, "shifts": [{"from": "the substrate's own line", "eV": {"r²SCAN": 0.41, "HSE06": 0.39, "PBEsol": 0.42}, "initial-state_part_in_r²SCAN_eV": 0.3, "final-state_part_in_r²SCAN_eV": 0.11}], "in_r²SCAN": {"bader_charge_without_and_with_the_hole_e": [-1.62, -0.91], "correction_for_the_hole's_images_already_included_eV": 2.05}}], "agreement_of_the_functionals": {"shifts_whose_sign_they_agree_on": 4, "shifts_whose_sign_they_disagree_on": 0, "their_mean_span": "0.04 eV, or 5% of the shifts' mean size"}, "clean_face's_top_atoms'_binding_energies_in_r²SCAN_eV": ["O bonded to H and Si, 0.3 Å deep: 538.52", "O bonded to 2 Si, 1.3 Å deep: 538.13", "O bonded to 2 Si, 1.9 Å deep: 538.04", "O bonded to 2 Si, 2.9 Å deep: 537.98"], "structure": {"about": "In Å, with z along the outward normal. The atoms with lines are numbered, and the rest of the species and the slab's nearest atoms follow.", "cell_ang": [[12.857, 0.0, 0.0], [-2.052, 12.692, 0.0], [0.0, 0.0, 21.0]], "atoms": ["B1 0.00 0.00 0.00", "Cl2 -1.67 0.11 0.64", "N3 1.04 0.67 0.67", "O4 0.24 -0.68 -1.13", "H 2.00 0.48 0.40", "H 0.93 1.02 1.60", "Si 0.03 -1.25 -2.62", "H 0.49 2.39 -0.29", "O 3.69 -0.28 -0.74", "O 0.90 -2.60 -2.73", "O 0.57 -0.14 -3.66", "H -2.79 2.21 -0.56", "H 3.71 -1.24 -0.70", "O -1.50 -1.66 -2.93", "O -0.13 3.02 -0.71", "O 2.56 1.26 -2.55", "Si 3.90 0.41 -2.20", "Si 1.39 1.26 -3.66", "O -3.49 2.58 -1.11", "O -2.81 0.55 -2.70"]}, "run_times": ["the ground state of a slab in VASP, in PBEsol and then r²SCAN and then HSE06, with its answer to a field (116 atoms): 864 s on 16 vCPUs (AMD EPYC).", "a core hole of a slab in VASP, in PBEsol and then r²SCAN and then HSE06, 4 runs (116 atoms): 604 to 1,026 s each on 16 vCPUs (AMD EPYC, Intel Xeon)."]}